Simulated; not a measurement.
{"formula": "Cs2PdI6", "space_group": "Fm-3m", "property": "optical response and colour of a metal", "method": {"name": "r²SCAN+rVV10", "program": "dft", "known_error": "In our tests on 21 metals, its reflectance near 633 nm missed the measured one by 4 percentage points in the median, but by 19 to 28 in copper, TiN and AuAl₂, and in an earlier test by 38 in VN."}, "notes": ["The spectrum is that of independent particles, without local fields or spin–orbit coupling. The free electrons' damping isn't calculated, but taken as 0.1 eV. The transitions between bands are smeared by 0.1 eV, and their lifetimes, which would smooth peaks and dips, are left out.", "A reflectance is a flat surface's at normal incidence, and the colour is that of its mirror reflection in daylight. They and ε are means over polarisations. The film is free-standing and has that mean ε, and the sunlight is AM1.5G. The sphere is far smaller than the wavelength, and a value for a range is a mean over photon energy. The dip is the lowest clear local minimum from 390 to 750 nm, and its place is only rough."], "caution": "Some of these results are doubtful; see the notes after them.", "values": {"unscreened_plasma_energy_of_free_electrons_eV": null, "lowest_plasmon_eV": null, "interband_onset_eV": 0.64, "reflectance_percent": {"450 nm": 17, "550 nm": 7, "633 nm": 15, "650 nm": 23}, "permittivity_at_633_nm": {"ε1": 0.37, "ε2": 1.8}, "dip_in_reflectance": {"wavelength_nm": 590, "reflectance_percent": 6}, "interband_ε2": {"0.5 eV": 0.05, "0.75 eV": 3.2, "1 eV": 6.1, "1.25 eV": 13, "1.5 eV": 11, "2 eV": 1.5, "3 eV": 4.7, "5 eV": 0.03}, "colour_CIELAB": {"L*": 36, "a*": 12, "b*": -21, "C*": 24}, "sunlight_absorbed_by_an_opaque_piece_percent": 72, "daylight_through_a_10_nm_film_percent": 87, "absorption_of_a_small_sphere_in_water_um2_per_um3": {"400 to 700 nm": 13, "700 to 1350 nm": 11}, "mean_interband_ε2_from_800_to_2500_nm": 7.4}, "structure": {"cell": {"a": 11.288}, "sites": [["Cs", "8c", 0.25, 0.25, 0.25], ["Pd", "4a", 0, 0, 0], ["I", "24e", 0.2398, 0, 0]], "relaxed_in": "r²SCAN+rVV10", "starting_structure": "a measured one from the Crystallography Open Database"}, "ground_state": {"method": "r²SCAN+rVV10", "program": "dft", "energy_above_hull_meV_per_atom": 0, "magnetic_order": "none"}, "notes_on_the_results": {"notes": ["In this method it is a semimetal, whose few free carriers depend on how the Fermi level is smeared. Their plasma energy comes out under 0.1 eV, which is too rough to count as a value, and the plasmon gets none either.", "Up to 8 eV, the mean ε₂ of the transitions between bands has local peaks of 15 at 1.4 eV, 4.7 at 3.1 eV and 7.7 at 7.2 eV. It first reaches 1 at 0.64 eV.", "Between 0.5 and 5 eV, a small sphere of it in water absorbs with its most prominent peak at 3.52 eV, where its cross-section for each volume is 38 μm² per μm³ and ε is 1.2 + 3.4i. The sphere's plasmon needs ε₁ near −3.5 and a small ε₂.", "The remaining notes are on the crystal's structure and ground state.", "Learned potentials relaxed some other structures of this formula and put them higher, and DFT didn't calculate them, so one may still be lower.", "The ground state's bands, in r²SCAN+rVV10, touch or overlap only slightly, and that functional can close a real gap.", "Spin–orbit coupling takes the ground state's density of states at the Fermi level from 0.10 to 0.07 per eV per atom."]}, "run_times": {"this_property": ["r²SCAN+rVV10 single point with independent-particle optics (9 atoms, 6×6×6 k-mesh, 99 empty bands): 5.9 min on 4 vCPUs (AMD EPYC)."]}}